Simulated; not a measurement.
{"formula": "Sc2MgHfAs4", "space_group": "P2/m", "property": "plasma frequency and Fermi velocity", "method": {"name": "r²SCAN", "program": "The DFT code and BoltzTraP2 26.3.1", "known_error": "In our tests on 28 metals, its plasma frequencies missed the measured ones by 13% in the median and were mostly too high, most of all in the magnets Fe and FeSn, at 1.7 and 2.6 times the measured."}, "notes": ["BoltzTraP2 interpolated the bands from 882 irreducible k-points. The sums over the Fermi surface are at 300 K, without spin–orbit coupling. The plasma frequency is Drude's, unscreened. All electrons are taken to have one mean free path λ, which isn't calculated. Correlations that make electrons heavier are left out."], "structure": {"cell": {"a": 6.689, "b": 3.862, "c": 6.717, "beta": 109.53}, "sites": [["Sc", "1a", 0, 0, 0], ["Sc", "1f", 0, 0.5, 0.5], ["Mg", "1e", 0.5, 0.5, 0], ["Hf", "1g", 0.5, 0, 0.5], ["As", "2m", 0.2515, 0, 0.7473], ["As", "2n", 0.2512, 0.5, 0.2536]], "relaxed_in": "r²SCAN", "starting_structure": "a calculated one from the Alexandria database"}, "values": {"plasma_frequency_eV": 2.13, "rms_fermi_velocity_1e5_m_per_s": 5.61, "resistivity_times_mean_free_path_1e-16_ohm_m2": 62.3, "lowest_plasma_frequency_eV": 2.07, "highest_plasma_frequency_eV": 2.19, "resistivity_times_mean_free_path_along_best_axis_1e-16_ohm_m2": 59.3, "resistivity_times_mean_free_path_along_worst_axis_1e-16_ohm_m2": 65.2}, "ground_state": {"method": "r²SCAN", "program": "dft", "energy_above_hull_meV_per_atom": 26, "magnetic_order": "none"}, "notes_on_the_results": {"notes": ["The plasma frequency is 2.19 eV at 8° from a, 2.13 along b and 2.07 at 8° from the normal to the ab plane, with a root mean square of 2.13. On their own k-mesh, these sums have 0.11 states per eV and atom at the Fermi level.", "The resistivity times λ is 59.3 × 10⁻¹⁶ Ω m² at 9° from a, 62.7 along b and 65.2 at 9° from the normal to the ab plane, with a harmonic mean of 62.3."]}, "run_times": {"this_property": ["r²SCAN single point with band energies, 5 runs (8 atoms, 250 k-points): from 10 s (bands at 126 k-points) to 25 s (bands at 882 k-points) on 16 vCPUs (AMD EPYC), summing to 74 s.", "BoltzTraP2, band interpolation and Boltzmann transport, 3 runs (8 atoms, 5 bands): from 3 s (126 irreducible k-points) to 6 s (882 irreducible k-points) on 4 vCPUs (Intel Xeon), summing to 12 s.", "Together these used 21 vCPU-minutes."]}}